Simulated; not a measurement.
{"formula": "CaZn2", "space_group": "Imma", "property": "the elastic constants, and the bulk, shear and Young's moduli", "method": {"name": "small strains, starting from the crystal as relaxed in vdW-DF-cx", "program": "VASP 6.6.1", "run_in": "vdW-DF-cx", "as_run": ["VASP strained the relaxed crystal, in vdW-DF-cx."], "in_general": "The cell is strained slightly along each independent direction, its atoms are relaxed, and the elastic constants are read from the stresses, in the ground state's own method and magnetic order. The moduli are Hill's means for a dense polycrystal at 0 K. They say how a perfect crystal gives at first, and nothing of when it yields or breaks. Our DFT code, VASP or ABINIT gives the forces and stresses, and our own scripts fit the constants to them. Outside our DFT code they also relax the atoms, and they correct VASP's stress for its cutoff."}, "notes": ["VASP strained the relaxed crystal, in vdW-DF-cx."], "values": {"bulk_modulus_in_GPa": 51, "shear_modulus_in_GPa": 26, "Young's_modulus_in_GPa": 67}, "structure": {"cell": {"a": 4.502, "b": 7.235, "c": 7.426}, "sites": [["Ca", "4e", 0, 0.25, 0.0524], ["Zn", "8h", 0, 0.0627, 0.6634]], "relaxed_in": "vdW-DF-cx", "starting_structure": "a calculated one from the Materials Project"}, "notes_on_the_results": {"notes": ["Elastic constants in GPa (atoms relaxed under strains of about 2%, x along a and y in the plane of a and b): C₁₁ = 115, C₁₂ = 16.4, C₁₃ = 37.4, C₂₂ = 92.7, C₂₃ = 35.2, C₃₃ = 74.4, C₄₄ = 23.6, C₅₅ = 33.0, C₆₆ = 17.9.", "A polycrystal, by Hill's mean: bulk modulus 50.8 GPa, shear modulus 26.3 GPa, Young's modulus 67.3 GPa, Poisson's ratio 0.28."]}, "run_times": {"this_calculation": ["The learned potential PET-OMat, finite-difference Hessian to precondition DFT's relaxation, 6 runs (6 atoms): 8 to 10 s each on 4 vCPUs (Intel Xeon), summing to 57 s.", "VASP, vdW-DF-cx relaxation in a fixed cell for the elastic constants, 6 runs (6 atoms, 15×15×15 k-mesh): from 12 min (2 steps) to 43 min (3 steps) on 16 vCPUs (AMD EPYC), summing to 2.7 h.", "Together these used 44 vCPU-hours."]}}